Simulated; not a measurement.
{"title": "Selective deposition: a molecule's loss from a full layer of SiPh(OMe)₃ [trimethoxy(phenyl)silane] on amorphous SiO₂ with 4.1 OH per nm², by H₂ [hydrogen]", "notation": "A star marks what is bound to the surface. Where an atom or a bond is called the face's, it may be the layer's.", "scope": "Only a few sorts of loss were searched, and “the by-product” is whatever leaves the layer. No other isomer of what leaves was searched.", "series": [{"series": "Selective deposition: a molecule's loss from a layer of SiPh(OMe)₃ [trimethoxy(phenyl)silane] on each surface, by H₂ [hydrogen]", "what_changes": "the surface"}, {"series": "Selective deposition: a molecule's loss from a layer of each inhibitor on amorphous SiO₂ with 4.1 OH per nm², by H₂ [hydrogen]", "what_changes": "the inhibitor"}, {"series": "Selective deposition: a molecule's loss from a layer of SiPh(OMe)₃ [trimethoxy(phenyl)silane] on amorphous SiO₂ with 4.1 OH per nm², by each co-reactant", "what_changes": "the co-reactant"}], "method": {"slab": "The slab was cut from a glass that the learned potential PET-MAD-S 1.6 quenched from the melt, and that r²SCAN+rVV10 relaxed to zero stress. Its lower part is held, and the cut bonds there are capped with H or OH. That potential chose which silanols to condense, and annealed the top, and r²SCAN+rVV10 then chose among several forms. It carries a layer of SiC₈H₁₁O₂ from SiPh(OMe)₃, held by Si–O bonds, in place of some of the face's H (SiPh(OMe)₃ + H* → SiC₈H₁₁O₂* + CH₄O), with 3 in the cell, or 2.1 per nm². Learned potentials proposed that packing, and it's full by our own criterion. For each sort of loss up to three molecules were tried, from the half that the potential finds better held (or the nearest pairs, for a disulfide), and the easiest is given. A weaker one may go sooner, and the last ones later. For this record DFT relaxed all but the 34 held atoms of the slab's 164 (Si₃₂C₂₄H₄₂O₆₆), in a periodic cell of 12.05 by 12.04 Å at 91° (1.45 nm²) that is 32.5 Å high.", "dft": "Plane-wave PAW DFT, with a cutoff of 540 eV (around which the plane waves fade out), the Γ point alone, Gaussian smearing of 0.01 eV and a dipole correction. Each gas is one molecule in a box, at the same cutoff. Structures were converged on r²SCAN+rVV10's own forces, to 0.03 eV/Å unless a doubt says otherwise, by our optimiser, in which a learned potential only chooses the next point. Each energy is then a single point with a search for lower electronic states, magnetic ones included. The values in HSE06-D3(BJ), optB88-vdW, rev-vdW-DF2 and ωB97M-V are such single points on r²SCAN+rVV10's structures, and not those methods' own minima or saddles.", "search_for_poses": "The bound state is the lowest unreacted one that the searches for reactions met, so only places near the reacting sites were tried.", "search_for_reactions": "The sorts of reaction were chosen by rule, from the molecule's groups and the face's sites. Each was searched with the potential PET-MAD (PET-MAD-S 1.6, learned from r²SCAN without spin), with D3(BJ) added, from many docked starts at a few sites of each kind, by climbing from half-made bonds and by driving them. DFT followed the likeliest paths of the likeliest sorts, going by their tops and by how firmly their products are held. A product is its own path's, and a lower one may lie at another site. A saddle has a negative curvature in DFT, and was followed down on both sides. No barrier was searched for between the gas, the bound state and a path's own start. A lower path, or another reaction altogether, may exist.", "warnings": "The optimiser's points go through the program's interface for dynamics, which can warn of a trajectory's energy whenever the search jumps to an unrelated structure. A real change of electronic state at a given structure shows against its single point, and is then listed as a doubt.", "states": "All of these are r²SCAN+rVV10's, unless a key names another method. An atom's number is its place in the cell, and a bonded neighbour is any atom within about 1.3 times the sum of the covalent radii, which at a saddle can be a mere contact. Energies count from the surface before the step, with any arriving gas far away. An imaginary wavenumber is from DFT's curvature along a direction that the optimiser's model gave, so its size is a lower limit. A slab's gap and edges are those of the whole thin slab at its k-points, surface states and underside included, so they aren't the material's own. Where a molecule has no bound empty level, its LUMO is a state of its box. The dipole is the whole cell's, and is positive where its positive end is on top. Lists of vibrations hold the other atoms still, and so can give a smaller imaginary one. Positions are those of the molecule and the atoms that hold it, with the vacuum along +z."}, "known_errors": ["This method's transition states missed our check against measurements: r²SCAN+rVV10 put 18 of 19, mostly of small molecules on silicon and metals, lower against the gas than experiments do, and was off by 0.38 eV on average (76% of their mean size, or 3.7 decades in a rate at 250 °C), and rev-vdW-DF2 by 0.30 eV (59%). A second check judged r²SCAN+rVV10's mean errors by pass marks that we fixed beforehand. Its measurements are mostly of small molecules, and its desorptions mostly of weakly bound ones, near 200 K. The 55 free-energy barriers to desorption from metals were 22% off, mostly too high, which passes, but is no better than guessing one value for all (rev-vdW-DF2 was 30% off, mostly too low, and misses). Without Au and Ag r²SCAN+rVV10's error is 32%, which would miss. The 31 on bare oxides and graphite were 18% off, which passes (rev-vdW-DF2 was 29% off, and misses). The 20 prefactors of desorption were 1.5 decades off, mostly too high, which only just passes, but is no better than guessing one value for all. The 16 free-energy barriers to a first reaction on metals were 26% off, mostly too low, which misses (rev-vdW-DF2 was 26% off, mostly too low, and misses). The 14 free-energy barriers to a layer's decomposition on metals were 51% off, mostly too high, which misses, and is no better than guessing one value for all (rev-vdW-DF2 was 50% off, and misses). The worst was four times too high, in a perfect layer that left its fragments no free site, and 3 more layers gave no value. The 10 chances that a precursor reacts at a collision were 4.2 decades off, too high in 8, which misses, and is no better than guessing one value for all (rev-vdW-DF2 was 4.0 decades off, too high in 8, and misses). About half of those references are our estimates from the dose that saturates a face, whereas the calculation is for its best site. The 12 chances that H₂ or CH₄ reacts at a collision with a metal were 1.6 decades off, too high in 12, which passes (rev-vdW-DF2 was 1.0 decades off, too high in 10, and passes). The 43 full layers' densities were 27% off, which misses. On metals the outcome was right for 42 of 43 molecules that react on heating, and 18 of 27 that leave whole, which misses. Another 5 of its slowest cases hadn't ended. No rate was checked for a precursor of Mo, Ru or Hf, on a native oxide, or for any precursor on a layer.", "Outside the rates, energies are electronic ones, extrapolated to no smearing, with no zero-point, thermal or entropy terms and no spin–orbit coupling. They hold for this slab and coverage, and the slab's size wasn't varied for this case.", "The layer is one small, perfect patch, and its neighbours' rearranging adds noise to every energy. A molecule beside a gap, a step or an earlier loss may go much sooner. One that has made further bonds to the face or to its neighbours, which this layer leaves out, may go much later.", "These are calculated steps on ideal slabs, and no forecast of whether or where a film grows, even where the methods agree. A rule that we built on such steps called 22 of 50 published cases of selective deposition rightly (44%), where always saying “no selectivity” gets 25.", "The SiO₂ slab isn't in its lowest form. The values here count from the slab as it was prepared, unless they say otherwise."], "doubts": ["This is one patch of 1.5 nm² of one glass, whose sites differ from each other and from other patches'. It has strained small rings, and hollows about 5 Å deep.", "Some of these results are doubtful; see the notes after them."], "binding": {"value": {"quantity": "adsorption energy, which is negative where it binds. With its sign turned it's the barrier to desorption, if none lies in the way of adsorption", "eV": {"r²SCAN+rVV10": -0.03, "HSE06-D3(BJ)": -0.06, "optB88-vdW": -0.06, "rev-vdW-DF2": -0.05, "ωB97M-V": -0.05}, "agreement": "The slab's 5 methods with dispersion agree on the sign, and span 0.03 eV."}, "held_by": "no bond or hydrogen bond, going by distances", "shortest_distances_Å": {"its H to the face's H": 2.55}, "states": {"the surface alone": {"bonded_neighbours_Å": {"H110": "C104 1.08", "C146": "H152 1.08, C145 1.39, C147 1.39"}, "bader_charges_e": {"H110": 0.06, "C146": -0.02}, "gap_eV": {"r²SCAN+rVV10": 4.89, "HSE06-D3(BJ)": 5.66}, "band_edges_from_the_vacuum_eV": {"r²SCAN+rVV10": {"highest_filled": -6.25, "lowest_empty": -1.37}, "HSE06-D3(BJ)": {"highest_filled": -6.68, "lowest_empty": -1.02}}, "dipole_e_Å": 0.12}, "the free molecule": {"bonded_neighbours_Å": {"H165": "H166 0.74", "H166": "H165 0.74"}, "bader_charges_e": {"H165": 0.0, "H166": 0.0}, "homo_lumo_gap_eV": {"r²SCAN+rVV10": 10.91, "HSE06-D3(BJ)": 11.49}}, "the bound molecule": {"bonded_neighbours_Å": {"H110": "C104 1.09", "C146": "H152 1.08, C145 1.39, C147 1.39", "H165": "H166 0.74", "H166": "H165 0.74"}, "bader_charges_e": {"H110": 0.02, "C146": -0.03, "H165": 0.0, "H166": 0.0, "sum over the atoms from the gas": 0.0}, "gap_eV": {"r²SCAN+rVV10": 4.9, "HSE06-D3(BJ)": 5.68}, "dipole_e_Å": 0.11}}, "vibrations": {"method": "r²SCAN+rVV10, harmonic, with imaginary wavenumbers written as negative", "moving_atoms": "H2", "zero_point_energy_less_the_reactants_eV": 0.04, "wavenumbers_per_cm": [4395, 215, 167, 156, 68, -4]}, "positions_Å": "C104 7.10 7.24 18.79; H110 7.48 6.25 19.02; C145 7.78 1.03 19.25; C146 8.25 1.44 20.49; C147 9.62 1.40 20.76; H152 7.56 1.78 21.25; H165 7.21 4.94 21.19; H166 7.64 4.38 20.96"}, "reactions": [{"sort": "the group's removal with the co-reactant", "equation": "C₈H₁₁O₂Si* + H₂ → C₈H₁₂O₂Si + H*", "reacting_bonds": {"where_the_path's_search_began": "with its hydrogen going to an O atom bonded to two Si, for the first molecule that was tried", "bonds_to_form": ["Si121–H165", "H166–O98"], "bonds_to_break": ["H165–H166", "Si121–O98"]}, "outcome": "One saddle was found on the path.", "values": [{"quantity": "barrier, from the bound molecule to the highest saddle", "eV": {"r²SCAN+rVV10": 2.57, "HSE06-D3(BJ)": 2.57, "optB88-vdW": 2.65, "rev-vdW-DF2": 2.52, "ωB97M-V": 2.73}, "agreement": "The slab's 5 methods with dispersion span 0.21 eV, or 8% of r²SCAN+rVV10's value."}, {"quantity": "energy of the highest saddle, from the reactants apart", "eV": {"r²SCAN+rVV10": 2.54, "HSE06-D3(BJ)": 2.51, "optB88-vdW": 2.59, "rev-vdW-DF2": 2.48, "ωB97M-V": 2.68}, "agreement": "The slab's 5 methods with dispersion agree on the sign, and span 0.20 eV, or 8% of r²SCAN+rVV10's value."}, {"quantity": "reaction energy with all the products on the surface, from the reactants apart", "eV": {"r²SCAN+rVV10": 1.12, "HSE06-D3(BJ)": 1.08, "optB88-vdW": 1.15, "rev-vdW-DF2": 1.08, "ωB97M-V": 1.16}, "agreement": "The slab's 5 methods with dispersion agree on the sign, and span 0.08 eV, or 7% of r²SCAN+rVV10's value."}, {"quantity": "reaction energy with the by-product in the gas, from the reactants apart", "eV": {"r²SCAN+rVV10": 1.88, "HSE06-D3(BJ)": 1.87, "optB88-vdW": 2.15, "rev-vdW-DF2": 1.71, "ωB97M-V": 2.01}, "agreement": "The slab's 5 methods with dispersion agree on the sign, and span 0.44 eV, or 23% of r²SCAN+rVV10's value."}, {"quantity": "desorption energy of the by-product, which includes the surface's relaxation afterwards, with no barrier searched for", "eV": {"r²SCAN+rVV10": 0.76, "HSE06-D3(BJ)": 0.79, "optB88-vdW": 1.01, "rev-vdW-DF2": 0.63, "ωB97M-V": 0.85}, "agreement": "The slab's 5 methods with dispersion agree on the sign, and span 0.38 eV, or 50% of r²SCAN+rVV10's value."}], "states": [{"state": "the path's start", "is": "a minimum", "energy_eV": 0.15, "lengths_Å": {"Si121–H165": 3.5, "H166–O98": 2.76, "H165–H166": 0.74, "Si121–O98": 1.64}}, {"state": "the saddle", "is": "a saddle", "energy_eV": 2.54, "lengths_Å": {"Si121–H165": 1.68, "H166–O98": 1.12, "H165–H166": 1.14, "Si121–O98": 1.93}, "angles_deg": {"H166–H165–Si121": 82, "O98–Si121–H165": 71, "H165–H166–O98": 136, "Si121–O98–H166": 71}, "imaginary_wavenumber_per_cm": 968, "bonded_neighbours_Å": {"O98": "H166 1.12, Si79 1.64, Si121 1.93", "Si121": "O134 1.64, O139 1.65, O98 1.93, H165 1.68, H166 1.90, C127 1.88", "H165": "Si121 1.68", "H166": "O98 1.12, Si121 1.90"}, "bader_charges_e": {"O98": -1.56, "Si121": 3.17, "H165": -0.6, "H166": 0.54}, "gap_eV": {"r²SCAN+rVV10": 4.36, "HSE06-D3(BJ)": 5.11}, "dipole_e_Å": -0.06}, {"state": "the path's end", "is": "a minimum", "energy_eV": 1.12, "lengths_Å": {"Si121–H165": 1.49, "H166–O98": 0.97, "H165–H166": 2.9, "Si121–O98": 3.27}, "bonded_neighbours_Å": {"O98": "H166 0.97, Si79 1.62", "Si121": "H165 1.49, O134 1.64, O139 1.64, C127 1.85", "H165": "Si121 1.49", "H166": "O98 0.97"}, "bader_charges_e": {"O98": -1.46, "Si121": 3.11, "H165": -0.71, "H166": 0.62}, "gap_eV": {"r²SCAN+rVV10": 4.7, "HSE06-D3(BJ)": 5.44}, "dipole_e_Å": 0.01}, {"state": "the surface after the step", "is": "a minimum", "lengths_Å": {"H166–O98": 0.97}, "bonded_neighbours_Å": {"O98": "H166 0.97, Si79 1.62", "H166": "O98 0.97"}, "bader_charges_e": {"O98": -1.46, "H166": 0.62}, "gap_eV": {"r²SCAN+rVV10": 4.98, "HSE06-D3(BJ)": 5.73}, "band_edges_from_the_vacuum_eV": {"r²SCAN+rVV10": {"highest_filled": -6.54, "lowest_empty": -1.56}, "HSE06-D3(BJ)": {"highest_filled": -6.95, "lowest_empty": -1.22}}, "dipole_e_Å": 0.1}, {"state": "the leaving gas", "is": "a molecule of SiC₈H₁₂O₂", "lengths_Å": {"Si121–H165": 1.48}, "bonded_neighbours_Å": {"Si121": "H165 1.48, O134 1.64, O139 1.64, C127 1.85", "H165": "Si121 1.48"}, "bader_charges_e": {"Si121": 3.11, "H165": -0.71}, "homo_lumo_gap_eV": {"r²SCAN+rVV10": 5.13, "HSE06-D3(BJ)": 5.86}}], "vibrations_at_its_top": {"method": "r²SCAN+rVV10, harmonic, with imaginary wavenumbers written as negative", "moving_atoms": "C8H13O3Si", "zero_point_energy_less_the_reactants_eV": 0.12, "wavenumbers_per_cm": [3193, 3174, 3159, 3142, 3139, 3104, 3074, 3071, 3063, 2992, 2990, 2019, 1683, 1624, 1603, 1511, 1497, 1495, 1493, 1492, 1470, 1466, 1457, 1357, 1321, 1227, 1212, 1205, 1194, 1185, 1183, 1177, 1173, 1137, 1118, 1100, 1095, 1052, 1019, 1010, 998, 944, 873, 823, 791, 772, 760, 722, 708, 651, 635, 596, 497, 406, 400, 354, 345, 309, 307, 242, 204, 200, 185, 154, 138, 134, 105, 85, 71, 63, 60, 54, 31, 22, -952]}, "positions_Å": {"the saddle": "Si79 11.26 6.60 14.85; O98 11.76 5.39 15.84; Si121 12.02 4.71 17.62; C122 12.00 7.10 19.22; C123 12.52 8.27 19.74; C124 13.78 8.70 19.35; C125 14.50 7.97 18.41; C126 13.96 6.79 17.89; C127 12.71 6.32 18.29; H128 11.02 6.76 19.54; H129 11.95 8.85 20.46; H130 14.20 9.62 19.75; H131 15.47 8.31 18.08; H132 14.54 6.24 17.15; C133 9.42 4.08 18.27; O134 10.68 4.64 18.58; H135 9.51 3.19 17.64; H136 8.93 3.79 19.20; H137 8.80 4.82 17.75; C138 13.61 2.47 17.38; O139 13.39 3.81 17.78; H140 12.84 2.12 16.68; H141 14.58 2.40 16.89; H142 13.61 1.81 18.25; H165 11.36 3.51 16.66; H166 11.38 4.34 15.88", "the surface after the step": "Si79 11.28 6.56 14.88; O98 11.66 5.37 15.91; H166 11.10 4.60 15.77"}}], "rates": {"about": "Rates are by transition-state theory, from each named method's energies on r²SCAN+rVV10's structures, with a value for each temperature. The spread is the range of the methods' logarithms. rev-vdW-DF2 and optB88-vdW are close kin, so their agreement shows little. Gases are ideal, with their translation, rigid rotation, symmetry number and spin. Calculated vibrations are r²SCAN+rVV10's harmonic ones, of the whole molecule and of the surface's light atoms that it engages. A small imaginary one counts as real, and any under 50 cm⁻¹ is raised to that. Every site is taken to cover 0.2 nm², to match the calculated one, to ignore its neighbours and to trap each molecule that strikes it while it's empty. Desorption follows from that by detailed balance. “At once” marks a constant over kT/h, about 10¹³ s⁻¹, where this theory fails and no spread is given. A reaction's rate is how fast an unreacted site is converted for good, if that were its only reaction. A layer's group that leaves as a molecule counts as lost only once it's in the gas. The rate includes the wait for a molecule, so it can't exceed the collisions, and methods that all reach that limit may still differ on the barrier. Tunnelling, other conformers and a weakly bound molecule's free gliding are left out, so the spread isn't the whole error. These are single steps on an ideal face, and not rates of growth.", "celsius": [150, 250, 350, 450], "gas_pressure_Pa": 10, "log10_collisions_with_a_site_per_second": [5.3, 5.2, 5.2, 5.1], "the_whole_molecule": {"vibrations": "calculated", "entropy_of_adsorption_J_per_mol_K_at_250_C_and_1_bar": -57, "desorption": {"log10_prefactor_per_second_at_250_C": 11.9, "log10_rate_constant_per_second": {"r²SCAN+rVV10": [12.7, 12.5, 12.4, 12.3], "rev-vdW-DF2": [12.5, 12.4, 12.3, 12.2], "optB88-vdW": [12.3, 12.2, 12.2, 12.1], "HSE06-D3(BJ)": [12.3, 12.3, 12.2, 12.1], "ωB97M-V": [12.4, 12.3, 12.3, 12.2], "spread": [0.4, 0.3, 0.2, 0.2]}}, "log10_share_of_sites_taken_if_it_did_not_react": {"r²SCAN+rVV10": [-7.4, -7.3, -7.3, -7.2], "rev-vdW-DF2": [-7.2, -7.2, -7.1, -7.1], "optB88-vdW": [-7.0, -7.0, -7.0, -7.0], "HSE06-D3(BJ)": [-7.0, -7.0, -7.0, -7.0], "ωB97M-V": [-7.2, -7.1, -7.1, -7.1], "spread": [0.4, 0.3, 0.3, 0.2]}}, "reactions": [{"equation": "C₈H₁₁O₂Si* + H₂ → C₈H₁₂O₂Si + H*", "vibrations": "calculated", "over_its_transition_state_from_the_bound_molecule": {"log10_prefactor_per_second_at_250_C": 9.1, "arrhenius_activation_energy_eV_at_250_C": {"r²SCAN+rVV10": 2.54, "rev-vdW-DF2": 2.5, "optB88-vdW": 2.63, "HSE06-D3(BJ)": 2.55, "ωB97M-V": 2.7}, "log10_rate_constant_per_second": {"r²SCAN+rVV10": [-21.2, -15.4, -11.5, -8.6], "rev-vdW-DF2": [-20.7, -15.0, -11.1, -8.3], "optB88-vdW": [-22.2, -16.2, -12.1, -9.2], "HSE06-D3(BJ)": [-21.3, -15.5, -11.5, -8.7], "ωB97M-V": [-23.1, -16.9, -12.8, -9.8], "spread": [2.4, 1.9, 1.7, 1.5]}}, "log10_reverse_rate_constant_per_second": {"r²SCAN+rVV10": [-3.3, -0.3, 1.7, 3.2], "rev-vdW-DF2": [-3.1, -0.1, 1.9, 3.3], "optB88-vdW": [-3.6, -0.5, 1.6, 3.1], "HSE06-D3(BJ)": [-3.5, -0.5, 1.6, 3.1], "ωB97M-V": [-4.5, -1.3, 0.9, 2.5], "spread": [1.4, 1.2, 1.0, 0.8]}, "desorption_of_its_by_product": {"log10_prefactor_per_second_at_250_C": 18.9, "arrhenius_activation_energy_eV_at_250_C": {"r²SCAN+rVV10": 0.65, "optB88-vdW": 0.9, "HSE06-D3(BJ)": 0.69, "ωB97M-V": 0.74}, "log10_rate_constant_per_second": {"r²SCAN+rVV10": [11.1, 12.6, "at once", "at once"], "rev-vdW-DF2": [12.6, "at once", "at once", "at once"], "optB88-vdW": [8.1, 10.2, 11.6, 12.6], "HSE06-D3(BJ)": [10.7, 12.3, "at once", "at once"], "ωB97M-V": [10.0, 11.7, 12.9, "at once"], "spread": [4.5, null, null, null]}}, "log10_chance_that_a_colliding_molecule_reacts_before_it_leaves": {"r²SCAN+rVV10": [-33.9, -27.9, -23.9, -21.0], "rev-vdW-DF2": [-33.2, -27.4, -23.4, -20.6], "optB88-vdW": [-34.5, -28.4, -24.3, -21.3], "HSE06-D3(BJ)": [-33.6, -27.7, -23.7, -20.8], "ωB97M-V": [-35.5, -29.3, -25.0, -22.0], "spread": [2.3, 1.9, 1.6, 1.4]}, "log10_rate_per_site_per_second": {"r²SCAN+rVV10": [-28.6, -22.7, -18.7, -15.8], "rev-vdW-DF2": [-27.9, -22.1, -18.2, -15.4], "optB88-vdW": [-29.2, -23.2, -19.1, -16.2], "HSE06-D3(BJ)": [-28.4, -22.5, -18.6, -15.7], "ωB97M-V": [-30.3, -24.1, -19.9, -16.8], "spread": [2.4, 2.0, 1.7, 1.4]}}]}, "notes_on_the_results": {"doubts": ["The layer is crowded, in that its weakest molecule gains 0.4 eV less than a lone one in r²SCAN+rVV10. Any one molecule's loss can relieve that, so a fast loss may only thin the layer."]}, "run_times": ["r²SCAN+rVV10 relaxation, with the learned potential PET-MAD choosing the steps, 6 runs (143 to 166 atoms): 97 to 224 s each on 16 vCPUs (AMD EPYC, Intel Xeon).", "r²SCAN+rVV10 single point, with a search for lower electronic states, 9 runs (143 to 166 atoms): 90 to 290 s each on 16 vCPUs (AMD EPYC, Intel Xeon).", "r²SCAN+rVV10 relaxation of a molecule in the DFT code, with the learned potential PET-MAD choosing the steps, 2 runs (2 to 23 atoms): 13 to 66 s each on 8 vCPUs (AMD EPYC).", "r²SCAN+rVV10 single point of a molecule in the DFT code, with a search for lower electronic states, 2 runs (2 to 23 atoms): 18 to 105 s each on 8 vCPUs (AMD EPYC).", "search for the step's paths with the learned potential PET-MAD and D3(BJ) (166 atoms): 3,489 s on 32 vCPUs (AMD EPYC).", "r²SCAN+rVV10 search for saddles and their ends in the DFT code, with the learned potential PET-MAD choosing the steps (166 atoms): 1,210 s on 16 vCPUs (AMD EPYC).", "anneals by molecular dynamics, and relaxations with a learned potential, and not DFT (143 atoms): 55 s on one shared H100.", "rev-vdW-DF2 single point of a molecule in the DFT code, with a search for lower electronic states, 2 runs (2 to 23 atoms): 10 to 120 s each on 8 vCPUs (AMD EPYC, Intel Xeon).", "optB88-vdW single point of a molecule in the DFT code, with a search for lower electronic states, 2 runs (2 to 23 atoms): 10 to 112 s each on 8 vCPUs (AMD EPYC, Intel Xeon).", "HSE06-D3(BJ) single point of a molecule in the DFT code, with a search for lower electronic states (2 atoms): 9 s on 8 vCPUs (AMD EPYC).", "ωB97M-V single point of a molecule in the DFT code, with a search for lower electronic states (2 atoms): 25 s on 8 vCPUs (AMD EPYC).", "HSE06-D3(BJ) single point of a molecule in the DFT code, with a search for lower electronic states (23 atoms): 94 s on 16 vCPUs (AMD EPYC).", "ωB97M-V single point of a molecule in the DFT code, with a search for lower electronic states (23 atoms): 100 s on 16 vCPUs (AMD EPYC).", "rev-vdW-DF2 single point, with a search for lower electronic states (164 atoms): 79 s on 16 vCPUs (Intel Xeon).", "optB88-vdW single point, with a search for lower electronic states (164 atoms): 102 s on 16 vCPUs (Intel Xeon).", "HSE06-D3(BJ) single point, with a search for lower electronic states (164 atoms): 253 s on 16 vCPUs (AMD EPYC).", "ωB97M-V single point, with a search for lower electronic states (164 atoms): 1,629 s on 16 vCPUs (Intel Xeon).", "rev-vdW-DF2 single points on 4 structures in the DFT code, with a search for lower electronic states (166 atoms): 236 s on 16 vCPUs (AMD EPYC).", "optB88-vdW single points on 4 structures in the DFT code, with a search for lower electronic states (166 atoms): 280 s on 16 vCPUs (AMD EPYC).", "HSE06-D3(BJ) single points on 4 structures in the DFT code, with a search for lower electronic states (166 atoms): 1,308 s on 16 vCPUs (Intel Xeon).", "ωB97M-V single points on 4 structures in the DFT code, with a search for lower electronic states (166 atoms): 2,336 s on 16 vCPUs (AMD EPYC).", "r²SCAN+rVV10 force constants by finite differences in the DFT code, 10 runs (143 to 166 atoms): 146 to 3,622 s each on 16 vCPUs (AMD EPYC, Intel Xeon).", "r²SCAN+rVV10 force constants by finite differences in the DFT code, 2 runs (2 to 23 atoms): 25 to 1,435 s each on 8 vCPUs (AMD EPYC, Intel Xeon)."]}